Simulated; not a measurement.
{"formula": "SrLa2Bi9", "space_group": "P4/mmm", "property": "electric field gradients and quadrupole couplings", "method": {"name": "r²SCAN+rVV10", "program": "dft", "known_error": "In our tests on 74 crystals, 83 quadrupole couplings of various elements lay typically 10% from the measured ones, and within 25% four times in five, though small ones can be far off."}, "notes": ["The gradients are for atoms at rest. Vzz is the tensor's principal value of largest size. A coupling is the size of eQVzz/h, for the isotope's tabulated quadrupole moment Q (Stone, IAEA, INDC(NDS)-0833, 2021, and for Bi arXiv:2503.19488). A site's number counts its element's sites in the structure's order. The gradients are calculated with harder PAW data than usual, which can change the gradients at elements other than Bi by about a tenth.", "Spin–orbit coupling is left out, which can move the gradients at and beside Bi. In our tests it moved some heavy elements' by next to nothing, and Bi's in Bi₂Se₃ by over half."], "caution": "Some of these results are doubtful; see the notes after them.", "values": {"sites": {"Sr": {"Vzz_1e21_V_per_m2": 0.96, "asymmetry": 0.0, "isotope": "87Sr", "quadrupole_coupling_size_MHz": 7.11, "highest_NQR_line_MHz": 1.19}, "La": {"Vzz_1e21_V_per_m2": null}, "Bi1": {"Vzz_1e21_V_per_m2": 68.9, "asymmetry": 0.0, "Vzz_axis": "along c", "isotope": "209Bi", "quadrupole_coupling_size_MHz": 703, "highest_NQR_line_MHz": 117}, "Bi2": {"Vzz_1e21_V_per_m2": 67.8, "asymmetry": 0.03, "Vzz_axis": "at right angles to c", "isotope": "209Bi", "quadrupole_coupling_size_MHz": 692, "highest_NQR_line_MHz": 115}, "Bi3": {"Vzz_1e21_V_per_m2": 65.3, "asymmetry": 0.0, "Vzz_axis": "along c", "isotope": "209Bi", "quadrupole_coupling_size_MHz": 667, "highest_NQR_line_MHz": 111}, "Bi4": {"Vzz_1e21_V_per_m2": 59.1, "asymmetry": 0.02, "Vzz_axis": "at right angles to c", "isotope": "209Bi", "quadrupole_coupling_size_MHz": 603, "highest_NQR_line_MHz": 101}}}, "structure": {"cell": {"a": 4.971, "c": 15.096}, "sites": [["Sr", "1a", 0, 0, 0], ["La", "2g", 0, 0, 0.3369], ["Bi", "1c", 0.5, 0.5, 0], ["Bi", "2e", 0, 0.5, 0.5], ["Bi", "2h", 0.5, 0.5, 0.3334], ["Bi", "4i", 0, 0.5, 0.1689]], "relaxed_in": "r²SCAN+rVV10", "starting_structure": "a calculated one from the Alexandria database"}, "ground_state": {"method": "r²SCAN+rVV10", "program": "dft", "energy_above_hull_meV_per_atom": 27, "magnetic_order": "none"}, "notes_on_the_results": {"notes": ["In 10²¹ V/m², Vzz comes out as −0.4 (asymmetry 0.00) at La. That isn't given as a value, since it changes much with the k-points.", "By Löwdin's projections, Bi1's p orbital along the axis of Vzz holds 0.90 electrons, and the two across it 1.16 each on average; Bi2's p orbital along the axis of Vzz holds 0.93 electrons, and the two across it 1.16 each on average; Bi3's p orbital along the axis of Vzz holds 0.93 electrons, and the two across it 1.15 each on average. These counts move charge from anions to cations, so they compare only between sites with like neighbours, and to about 0.03 electron. In our tests such counts followed large changes of a gradient, but not always those of about 10%.", "At Sr, a coarser mesh of k-points may change the gradient by up to a quarter, or by 0.04 × 10²¹ V/m² where it is small.", "The remaining notes are on the crystal's structure and ground state.", "Spin–orbit coupling takes the ground state's density of states at the Fermi level from 0.55 to 0.71 per eV per atom. So large a change may come from a sharp peak, and is then unreliable."]}, "run_times": {"this_property": ["r²SCAN+rVV10 single point with electric field gradients, 2 runs (12 atoms, 800 eV cutoff): 38 s (256 k-points) and 49 s (486 k-points) on 16 vCPUs (AMD EPYC).", "r²SCAN+rVV10 single point (12 atoms, 256 k-points): 16 s on 16 vCPUs (AMD EPYC).", "Together these used 27 vCPU-minutes."]}}